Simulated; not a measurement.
{"formula": "Ca8Ir2Zn", "space_group": "Cm", "property": "relaxed structure and formation energy", "method": {"name": "r²SCAN", "program": "our DFT code", "known_error": "On alloys and other crystals with few anions or none in our tests, it missed measured formation enthalpies by 0.05 eV per atom and volumes by 1.5% on average. Its competing phases and elements may have used any of our builds. Put on one zero, their energies agreed within 0.13 meV per atom in nine of ten, but about one magnetic run in fifty ended in another state."}, "notes": ["The values with spin–orbit coupling rest on a further run, with no atom moved. All the others leave it out. In our tests on six compounds, our DFT code and VASP differed by 0.01 eV per atom on average in the coupling's effect on the formation energy.", "The hull is built from a list of measured and predicted phases of these elements, in the same method. Most of those were relaxed by a learned potential and then loosely by DFT, which in a few left the potential's cell as it was.", "In our tests the cohesive energies of 22 transition metals missed by 0.4 eV per atom on average, and a compound carries its elements' errors in proportion.", "The states at the Fermi level are averaged over about 0.1 eV.", "A label such as Ca1 counts that element's sites, in the structure's order.", "The formation energy is relative to fcc Ca, fcc Ir and hcp Zn.", "Our list of phases has no other structure of this formula, so none was compared."], "values": {"formation_energy_eV_per_atom": -0.234, "energy_above_hull_meV_per_atom": 59, "cohesive_energy_eV_per_atom": 3.18, "band_gap_eV": 0.0, "states_at_fermi_level_per_eV_per_atom": 0.57, "unenhanced_sommerfeld_coefficient_mJ_per_K2_per_mol_of_atoms": 1.33, "density_g_per_cm3": 3.89, "volume_Å3_per_atom": 29.87, "magnetic_order": "none", "formation_energy_with_spin_orbit_eV_per_atom": -0.217, "band_gap_with_spin_orbit_eV": 0.0, "states_at_fermi_level_with_spin_orbit_per_eV_per_atom": 0.58, "dimensions_of_bonding": 3, "is_polar": true, "nearest_neighbours_Å": {"Ca–Ir": 2.9, "Ca–Zn": 3.21}, "neighbours": {"Ca1 and Ca2": "2 Ir at 2.98 to 3.00 Å (107 to 108° apart), 1 Zn at 3.32 to 3.41 Å and 6 Ca at 3.49 to 3.82 Å", "Ca3": "2 Ir at 3.04 and 3.05 Å, 1 Zn at 3.21 Å and 8 Ca at 3.54 to 3.82 Å", "Ca4 and Ca5": "2 Ir at 2.90 to 2.93 Å (110° apart), 7 Ca at 3.34 to 3.70 Å and 1 Zn at 3.38 to 3.47 Å", "Ir": "8 Ca at 2.90 to 3.05 Å [square antiprism]", "Zn": "8 Ca at 3.21 to 3.47 Å"}, "lowest_mixture_of_other_formulas": [{"formula": "Ca4Ir", "space_group": "I4_1/amd", "share_of_atoms": 0.455, "formation_energy_eV_per_atom": -0.276, "structure_is_by_analogy": true}, {"formula": "Ca5Ir", "space_group": "Pnma", "share_of_atoms": 0.273, "formation_energy_eV_per_atom": -0.237, "structure_is_from": "the Materials Project"}, {"formula": "Ca3IrZn2", "space_group": "Pnma", "share_of_atoms": 0.273, "formation_energy_eV_per_atom": -0.378, "structure_is_from": "Alexandria"}], "energy_above_that_mixture_meV_per_atom": 59}, "structure": {"cell": {"a": 8.939, "b": 13.085, "c": 5.783, "beta": 103.7}, "sites": [["Ca", "2a", 0, 0, 0], ["Ca", "2a", 0.2397, 0, 0.5796], ["Ca", "4b", 0.1166, 0.2578, 0.7851], ["Ca", "4b", 0.3144, 0.3639, 0.3689], ["Ca", "4b", 0.4199, 0.1368, 0.1989], ["Ir", "4b", 0.1179, 0.1849, 0.2872], ["Zn", "2a", 0.6176, 0, 0.8753]], "relaxed_in": "r²SCAN", "before_relaxation": {"source": "a calculated one from the Alexandria database", "space_group": "Cm", "cell": {"a": 9.001, "b": 13.148, "c": 5.8, "beta": 103.92}, "sites": [["Ca", "2a", 0, 0, 0], ["Ca", "2a", 0.2376, 0, 0.5814], ["Ca", "4b", 0.1153, 0.2574, 0.7863], ["Ca", "4b", 0.3142, 0.3641, 0.3702], ["Ca", "4b", 0.418, 0.1364, 0.1991], ["Ir", "4b", 0.1168, 0.1851, 0.2882], ["Zn", "2a", 0.6159, 0, 0.8829]]}}, "notes_on_the_results": {"notes": ["DFT reaches this structure both by itself and after a learned potential has taken the relaxation's first steps. No distortion of lower symmetry was looked for, except any that an order of spins or orbitals brings, so the crystal may be unstable against one.", "No moments survive from a start with parallel spins. The first, coarse run had moments, which died in the relaxation."]}, "run_times": {"relaxation_and_ground_state": ["The learned potential PET-MAD, first guess at the structure, which DFT may not use (11 atoms): 13 s on 4 vCPUs (AMD EPYC).", "Our DFT code, r²SCAN single point, 3 runs (11 atoms): from 20 s (96 k-points, light settings) to 41 s (30 k-points, spin-polarised) on 4 vCPUs (AMD EPYC), summing to 98 s.", "Our DFT code, r²SCAN single point, 2 runs (11 atoms): 15 s (96 k-points, spin-polarised, light settings) and 21 s (324 k-points) on 16 vCPUs (AMD EPYC).", "Our DFT code, r²SCAN relaxation, 2 runs (11 atoms): 8 s (54 k-points, 3 steps) and 66 s (150 k-points, spin-polarised, 6 steps) on 16 vCPUs (AMD EPYC).", "Our DFT code, r²SCAN single point with band energies (11 atoms, 160 k-points, bands at 219 k-points): 28 s on 16 vCPUs (AMD EPYC).", "Our DFT code, r²SCAN single point with density of states (11 atoms, 75 k-points, 600-point k-mesh for the density of states): 16 s on 16 vCPUs (AMD EPYC).", "Our DFT code, r²SCAN+SOC single point with density of states (11 atoms, 75 k-points, 600-point k-mesh for the density of states): 59 s on 16 vCPUs (AMD EPYC).", "Together these used 64 vCPU-minutes."]}}